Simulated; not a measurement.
{"formula": "MgAu5Al", "space_group": "P4/mmm", "property": "band gap", "method": {"name": "HSE06, without phonons or spin–orbit coupling", "program": "dft", "known_error": "In our tests HSE06 closed several narrow gaps, of up to 0.3 eV, and an optical one of 0.75 eV. A zero can also be false where the real crystal has a lower symmetry."}, "caution": "The crystal's structure or ground state is in some doubt; see the notes after the results.", "structure": {"cell": {"a": 4.182, "c": 7.154}, "sites": [["Mg", "1a", 0, 0, 0], ["Au", "1c", 0.5, 0.5, 0], ["Au", "4i", 0, 0.5, 0.2853], ["Al", "1b", 0, 0, 0.5]], "relaxed_in": "r²SCAN", "starting_structure": "a calculated one from the Alexandria database"}, "values": {"band_gap_eV": 0.0, "band_gap_with_spin_orbit_eV": null}, "ground_state": {"method": "r²SCAN", "program": "dft", "energy_above_hull_meV_per_atom": 52, "band_gap_eV": 0.0, "band_gap_with_spin_orbit_eV": 0.0, "magnetic_order": "none"}, "notes_on_the_results": {"notes": ["HSE06 with spin–orbit coupling wasn't run, since so plain a metal would have no gap with it either.", "The remaining notes are on the crystal's structure and ground state.", "Another structure of this formula, one built by analogy with a form of Au₅CdAl, in space group P4/mmm too but with its atoms arranged differently, lies 46 meV per atom below the crystal."]}, "run_times": {"this_property": ["HSE06 single point with band energies (7 atoms, 128 k-points, bands at 3 k-points): 26 s on 16 vCPUs (Intel Xeon)."]}}